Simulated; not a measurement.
{"formula": "Ag2SeCl", "space_group": "P2_1/c", "property": "Bader charges", "method": {"name": "r²SCAN, with Bader's analysis of the density", "program": "our DFT code", "known_error": "In our tests on over 100 crystals, our DFT code's and VASP's mean charges of an element differed by 0.01 e in the median, and by about 0.3 e at most, in perchlorates, where our DFT code's match a calculation with all the electrons."}, "notes": ["A Bader charge is not an oxidation state: in a salt it's usually smaller, and in an alloy it also counts how the atoms share the space.", "Our own script averages the atoms' charges, and gives any maximum of the density on a bond between two like atoms of a non-metal or metalloid to those atoms.", "The remaining notes are on the crystal's structure and ground state.", "r²SCAN puts Cu's and Ag's filled d levels too high, so such a compound's gap is typically 0.6 to 1.1 eV too narrow, and can close."], "structure": {"cell": {"a": 7.358, "b": 6.768, "c": 7.243, "beta": 97.22}, "sites": [["Ag", "4e", 0.1405, 0.2014, 0.0702], ["Ag", "4e", 0.3467, 0.5851, 0.0985], ["Se", "4e", 0.4139, 0.1219, 0.9013], ["Cl", "4e", 0.1191, 0.6339, 0.7977]], "relaxed_in": "r²SCAN", "starting_structure": "a calculated one from the Alexandria database"}, "values": {"mean_charges_e": {"Ag": 0.44, "Se": -0.29, "Cl": -0.6}, "mean_basin_volumes_Å3": {"Ag": 20.2, "Se": 24.4, "Cl": 24.8}}, "ground_state": {"method": "r²SCAN", "program": "our DFT code", "energy_above_hull_meV_per_atom": 14, "magnetic_order": "none"}, "run_times": {"this_property": ["Our DFT code, r²SCAN single point with Bader charges (16 atoms, 120 k-points): 15 s on 16 vCPUs (Intel Xeon)."]}}